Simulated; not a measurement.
{"formula": "SrTa4O11", "space_group": "P6_322", "property": "quasiparticle band gap", "method": {"name": "G₀W₀ from r²SCAN, without phonons or spin–orbit coupling, but for the values that name the coupling", "program": "dft", "known_error": "In our tests on 47 oxides of early transition metals, G₀W₀ from r²SCAN was nearly always too wide: by 0.3 eV on average against ten band gaps, and by 1.2 against 37 edges of absorption. With Ti, V or Cr that is probably partly because our basis is incomplete."}, "notes": ["For the gap with spin–orbit coupling, each band edge is moved as the coupling moves it in r²SCAN.", "Excitons absorb light below this gap: by some tens of meV in a covalent semiconductor, by up to several tenths of an eV in an oxide, and by 1 to 4 eV where molecular ions or separate groups, such as NO₂⁻ or VO₄³⁻, hold them.", "The DFT code gives the quasiparticle levels, and our own scripts extrapolate them in plane waves and k-points and interpolate them onto a denser mesh of k-points.", "Coordinates of k are in the reciprocal axes of the conventional cell."], "structure": {"cell": {"a": 6.263, "c": 12.356}, "sites": [["Sr", "2c", "1/3", "2/3", 0.25], ["Ta", "2d", "1/3", "2/3", 0.75], ["Ta", "6g", 0.6433, 0, 0], ["O", "4f", "1/3", "2/3", 0.0342], ["O", "6g", 0.2448, 0, 0], ["O", "12i", 0.0624, 0.4344, 0.6542]], "relaxed_in": "r²SCAN", "starting_structure": "a measured one from the Crystallography Open Database"}, "values": {"band_gap_eV": 5.42, "gap_type": "indirect", "valence_top_at": "A", "conduction_bottom_at": "near k = (0.32, 0.32, 0.18)", "least_direct_gap_eV": 5.54, "least_direct_gap_at": "near k = (0, 0, 0.28)", "numerical_error_eV": 0.08, "quasiparticle_weight_at_valence_top": 0.77, "quasiparticle_weight_at_conduction_bottom": 0.8, "gap_between_the_same_states_in_r²SCAN_eV": 4.06, "gap_between_the_same_states_with_bare_exchange_eV": 13.9, "band_gap_with_spin_orbit_eV": 5.21, "conduction_bottom_with_spin_orbit_at": "near k = (0.33, 0.33, 0.12)", "least_direct_gap_with_spin_orbit_eV": 5.42}, "ground_state": {"method": "r²SCAN", "program": "dft", "energy_above_hull_meV_per_atom": 0, "band_gap_eV": 4.05, "band_gap_with_spin_orbit_eV": 3.84, "magnetic_order": "none"}, "notes_on_the_results": {"notes": ["On 18 k-points, with the screening and the empty bands cut off at 100 eV, G₀W₀'s gap is an unconverged 5.05 eV. Extrapolating the mesh, from 4 and 18 points, changes that by −0.01 eV. Extrapolating the basis, by runs with harder PAW files and cutoffs of up to 260 eV on a coarser mesh, and by a remainder that is fitted to higher cutoffs in small cells, changes it by +0.38 eV. The numerical error is about ±0.08 eV, mostly from the basis."]}, "run_times": {"this_property": ["G₀W₀@r²SCAN quasiparticle energies with their ground state, 2 runs (32 atoms, 4 k-points): 35 s (1,081 bands, 100 eV screening cutoff) and 90 s (1,210 bands, 105 eV screening cutoff) on 4 vCPUs (Intel Xeon).", "G₀W₀@r²SCAN quasiparticle energies with their ground state, 2 runs (32 atoms): 66 s (4 k-points, 2,204 bands, 165 eV screening cutoff) and 2.4 min (18 k-points, 1,081 bands, 100 eV screening cutoff) on 16 vCPUs (AMD EPYC).", "G₀W₀@r²SCAN quasiparticle energies with their ground state (32 atoms, 4 k-points, 4,180 bands, 260 eV screening cutoff): 3.1 min on 60 vCPUs (Intel Xeon).", "r²SCAN single point with band energies, 2 runs (32 atoms, 32 k-points, bands at 4 k-points): 32 to 35 s each on 4 vCPUs (AMD EPYC).", "r²SCAN+SOC single point with band energies (32 atoms, 32 k-points, with a search for the band edges over many further k-points): 39 s on 16 vCPUs (AMD EPYC).", "Together these used 4.5 vCPU-hours."]}}